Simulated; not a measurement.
{"formula": "ZnO", "space_group": "P3m1", "property": "infrared spectrum", "method": {"name": "r²SCAN, from the harmonic vibrations at Γ and the Born charges", "program": "dft", "known_error": "In our tests of r²SCAN on 200 measured infrared and Raman lines of 41 crystals, half of the frequencies were within 1.6% and nine in ten within 7%, soft ones worst, but no intensity was compared with a measurement."}, "notes": ["By symmetry, the optical modes are 11A1 + 11E, seen in both Raman and infrared spectra.", "Only a few kinds of bond are examined in naming a mode's motion, so it may also stretch others.", "The lines are at their harmonic, transverse frequencies. Stability away from Γ wasn't calculated. Intensities are areas, averaged over directions and for a mole of the formula as it's written. A relative one has the largest as 100. Brackets give the direction of the field that is absorbed. Only the main shares of the kinetic energy are given.", "The remaining notes are on the crystal's structure and ground state.", "The gap of an oxide of Zn, Cd, In or tetravalent Sn in r²SCAN is often half the real one."], "values": {"infrared_active_lines": 22, "strongest_line_cm-1": 395, "its_intensity_km_per_mol": 661, "total_intensity_km_per_mol": 1011, "highest_polar_longitudinal_frequency_cm-1": 564, "lines": [{"frequency_cm-1": 49, "symmetry": "E (⊥ c)", "relative_intensity": 0, "raman_active": true, "kinetic_energy": "Zn 82%, O 18%"}, {"frequency_cm-1": 50, "symmetry": "E (⊥ c)", "relative_intensity": 0, "raman_active": true, "kinetic_energy": "Zn 82%, O 18%"}, {"frequency_cm-1": 80, "symmetry": "E (⊥ c)", "relative_intensity": 0, "raman_active": true, "kinetic_energy": "Zn 85%, O 15%"}, {"frequency_cm-1": 81, "symmetry": "E (⊥ c)", "relative_intensity": 0, "raman_active": true, "kinetic_energy": "Zn 85%, O 15%"}, {"frequency_cm-1": 90, "symmetry": "E (⊥ c)", "relative_intensity": 0, "raman_active": true, "kinetic_energy": "Zn 86%"}, {"frequency_cm-1": 132, "symmetry": "A1 (∥ c)", "relative_intensity": 0, "raman_active": true, "kinetic_energy": "Zn 84%, O 16%"}, {"frequency_cm-1": 132, "symmetry": "A1 (∥ c)", "relative_intensity": 0, "raman_active": true, "kinetic_energy": "Zn 84%, O 16%"}, {"frequency_cm-1": 227, "symmetry": "A1 (∥ c)", "relative_intensity": 0, "raman_active": true, "kinetic_energy": "Zn 93%"}, {"frequency_cm-1": 227, "symmetry": "A1 (∥ c)", "relative_intensity": 0, "raman_active": true, "kinetic_energy": "Zn 93%"}, {"frequency_cm-1": 261, "symmetry": "A1 (∥ c)", "relative_intensity": 0, "raman_active": true, "kinetic_energy": "Zn 99%"}, {"frequency_cm-1": 381, "symmetry": "A1 (∥ c)", "relative_intensity": 52, "raman_active": true, "kinetic_energy": "O 80%, Zn 20%", "motion": "stretches Zn–O"}, {"frequency_cm-1": 395, "symmetry": "E (⊥ c)", "relative_intensity": 100, "raman_active": true, "kinetic_energy": "O 80%, Zn 20%", "motion": "stretches Zn–O"}, {"frequency_cm-1": 403, "symmetry": "E (⊥ c)", "relative_intensity": 0, "raman_active": true, "kinetic_energy": "O 82%, Zn 18%", "motion": "stretches Zn–O"}, {"frequency_cm-1": 405, "symmetry": "E (⊥ c)", "relative_intensity": 0, "raman_active": true, "kinetic_energy": "O 82%, Zn 18%", "motion": "stretches Zn–O"}, {"frequency_cm-1": 421, "symmetry": "E (⊥ c)", "relative_intensity": 0, "raman_active": true, "kinetic_energy": "O 85%, Zn 15%", "motion": "stretches Zn–O"}, {"frequency_cm-1": 422, "symmetry": "E (⊥ c)", "relative_intensity": 0, "raman_active": true, "kinetic_energy": "O 85%, Zn 15%", "motion": "stretches Zn–O"}, {"frequency_cm-1": 429, "symmetry": "E (⊥ c)", "relative_intensity": 0, "raman_active": true, "kinetic_energy": "O 86%", "motion": "stretches Zn–O"}, {"frequency_cm-1": 547, "symmetry": "A1 (∥ c)", "relative_intensity": 0, "raman_active": true, "kinetic_energy": "O 98%", "motion": "stretches Zn–O"}, {"frequency_cm-1": 550, "symmetry": "A1 (∥ c)", "relative_intensity": 0, "raman_active": true, "kinetic_energy": "O 92%", "motion": "stretches Zn–O"}, {"frequency_cm-1": 552, "symmetry": "A1 (∥ c)", "relative_intensity": 0, "raman_active": true, "kinetic_energy": "O 93%", "motion": "stretches Zn–O"}, {"frequency_cm-1": 558, "symmetry": "A1 (∥ c)", "relative_intensity": 0, "raman_active": true, "kinetic_energy": "O 85%, Zn 15%", "motion": "stretches Zn–O"}, {"frequency_cm-1": 560, "symmetry": "A1 (∥ c)", "relative_intensity": 0, "raman_active": true, "kinetic_energy": "O 84%, Zn 16%", "motion": "stretches Zn–O"}]}, "measured": ["Measured on ZnO (wurtzite, P63mc): zone-centre LO phonon 583 cm⁻¹ (E1, bulk sample, Raman spectroscopy).", "Measured on ZnO (wurtzite, P63mc): zone-centre LO phonon 580 cm⁻¹ (single crystal, E1, Raman).", "Measured on ZnO (wurtzite, P63mc): zone-centre LO phonon 583 cm⁻¹ (E1, bulk, Raman)."], "structure": {"cell": {"a": 3.229, "c": 15.686}, "sites": [["Zn", "1a", 0, 0, 0], ["Zn", "1a", 0, 0, 0.3334], ["Zn", "1a", 0, 0, 0.6665], ["Zn", "1b", "1/3", "2/3", 0.1669], ["Zn", "1b", "1/3", "2/3", 0.4999], ["Zn", "1c", "2/3", "1/3", 0.8334], ["O", "1a", 0, 0, 0.1261], ["O", "1a", 0, 0, 0.4592], ["O", "1a", 0, 0, 0.7927], ["O", "1b", "1/3", "2/3", 0.2927], ["O", "1b", "1/3", "2/3", 0.6258], ["O", "1c", "2/3", "1/3", 0.9592]], "relaxed_in": "r²SCAN", "starting_structure": "a calculated one from the Alexandria database"}, "ground_state": {"method": "r²SCAN", "program": "dft", "energy_above_hull_meV_per_atom": 0, "magnetic_order": "none"}, "notes_on_the_results": {"notes": ["The Born charges, as means over directions and each element's atoms, are 2.11 for Zn and −2.11 for O."]}, "run_times": {"this_property": ["r²SCAN DFPT Γ-point phonons, permittivity and Born charges with their ground state (12 atoms, 200 k-points, 675-point k-mesh for the density and further k-points of its own for the field's response): 2.8 min on 16 vCPUs (Intel Xeon)."]}}